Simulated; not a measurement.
{"formula": "Sc2NbRu5Si2", "space_group": "P4/mbm", "property": "Bader charges", "method": {"name": "r²SCAN, with Bader's analysis of the density", "program": "our DFT code", "known_error": "In our tests on over 100 crystals, our DFT code's and VASP's mean charges of an element differed by 0.01 e in the median, and by about 0.3 e at most, in perchlorates, where our DFT code's match a calculation with all the electrons."}, "notes": ["A Bader charge is not an oxidation state: in a salt it's usually smaller, and in an alloy it also counts how the atoms share the space.", "Our own script averages the atoms' charges, and gives any maximum of the density on a bond between two like atoms of a non-metal or metalloid to those atoms.", "Electrons between the atoms, as in an electride, count as an atom's unless the density has a maximum there."], "values": {"mean_charges_e": {"Sc": 1.65, "Nb": 1.22, "Ru": -1.16, "Si": 0.65}, "mean_basin_volumes_Å3": {"Sc": 10.5, "Nb": 13.2, "Ru": 19.6, "Si": 10.2}}, "structure": {"cell": {"a": 9.791, "c": 3.183}, "sites": [["Sc", "4g", 0.1724, 0.6724, 0], ["Nb", "2a", 0, 0, 0], ["Ru", "2c", 0, 0.5, 0.5], ["Ru", "8j", 0.0694, 0.2069, 0.5], ["Si", "4g", 0.3728, 0.8728, 0]], "relaxed_in": "r²SCAN", "starting_structure": "a calculated one from the Alexandria database"}, "ground_state": {"method": "r²SCAN", "program": "our DFT code", "energy_above_hull_meV_per_atom": 0, "magnetic_order": "none"}, "run_times": {"this_property": ["Our DFT code, r²SCAN single point with Bader charges (20 atoms, 288 k-points): 28 s on 16 vCPUs (AMD EPYC)."]}}